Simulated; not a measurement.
{"material": "amorphous Al₅₄Ti₄₆ oxide", "family": "amorphous high-κ oxides", "design": {"base": "Al", "second": "Ti", "second_percent": 46, "third": null, "third_percent": 0, "fourth": null, "fourth_percent": 0, "nitrogen": 0}, "nominal_atomic_percent": {"Al": 19.78, "O": 63.37, "Ti": 16.85}, "method": "One cell of this glass, which learned potentials quenched from the melt and DFT then relaxed. One cell's values scatter about the glass's. Springs kept the hot anions from pairing. So fast a quench leaves more disorder than a real glass has, and the composition may really crystallise or unmix. VASP then calculated the cells in r²SCAN+rVV10 at one k-point, without spin. A cell counts as relaxed if no force is over 0.15 eV/Å. A learned potential proposes how the ions follow a strain or a field, and directions in which it slides are pinned. That can leave one cell's modulus a fifth too high. The moduli are Voigt's averages, an upper bound. Neighbours are counted within 1.32 times the cation's usual distance to its three nearest anions, and their means are over the cations. The mean bond length averages each kind of bond's median. The formation energy is from the elements' crystals and molecules, whose runs had their own cutoff and k-meshes, with no correction. The electrons' responses are plain r²SCAN's. The spectrum is of independent electrons on a finer mesh, with the empty bands raised by HSE06's shift. Tauc's line is fitted where α is 30,000 to 200,000 per cm, and no gap is given where it ends well below the cells' lowest transitions. The index is at 633 nm, from ε∞ in a finite field, with that spectrum's dispersion.", "check_against_measurements": {"summary": "Against measurements on dense films and bulk glasses of oxides and oxynitrides, this method's mean error, and its root-mean-square error in a change, were: density 1% low and 5% (45 cases); Young's modulus 18% low and 21% (29 cases); index 1% high and 3% (34 cases); dielectric constant κ 3% low and 37% (76 cases); Tauc gap 13% low and 23% (31 cases, and 1 with no value). Over amorphous materials of all sorts, they were 1% high and 2% for 50 bond lengths, and 1% high and 13% for 53 coordination numbers. No formation energy or thermal conductivity was compared.", "properties": {"density": {"bar": "met", "least_change_taken_as_resolved": "12%"}, "Young's modulus": {"bar": "missed, with an error in a change of 21% (23% among films), against a bar of 11% and 64% for predicting no change", "least_change_taken_as_resolved": "26%"}, "refractive index": {"bar": "missed, with an error in a change of 4.1% among films, against a bar of 3.5% and 19% for predicting no change", "least_change_taken_as_resolved": "7%"}, "dielectric constant κ": {"bar": "missed, with an error in a change of 37% (45% among films), against a bar of 15% and 90% for predicting no change", "least_change_taken_as_resolved": "57%"}, "Tauc gap": {"bar": "missed, with an error in a change of 23%, against a bar of 9% and 39% for predicting no change", "least_change_taken_as_resolved": "26%"}, "mean bond length": {"bar": "missed, with an error in a change of 2.7% among films, against a bar of 2% and 22% for predicting no change", "least_change_taken_as_resolved": "4%"}, "mean coordination number": {"bar": "missed, with an error in a change of 13% (15% among films), against a bar of 10% and 69% for predicting no change", "least_change_taken_as_resolved": "17%"}}}, "atoms_in_the_cell": {"Al": 20, "O": 64, "Ti": 17}, "density_g_per_cm3": 3.576, "youngs_modulus_gpa": 146.971, "mean_coordination": 5.216, "mean_bond_length_angstrom": 1.894, "formation_energy_ev_per_atom": -3.248, "bulk_modulus_gpa": 101.859, "shear_modulus_gpa": 58.344, "failures": [], "structure_from_the_learned_potential": {"cubic_cell_side_angstrom": 10.341, "positions_angstrom": {"Al": [[5.97, 5.996, 4.14], [4.688, 1.568, 4.412], [7.117, 8.456, 8.261], [8.871, 6.375, 9.892], [9.772, 7.649, 2.112], [2.004, 0.106, 8.549], [2.148, 7.73, 6.68], [1.075, 2.828, 9.89], [5.54, 7.771, 6.046], [3.57, 4.233, 3.236], [0.803, 9.791, 3.174], [8.496, 9.822, 6.534], [4.317, 3.368, 8.874], [2.754, 1.633, 2.018], [2.491, 8.747, 1.282], [10.133, 2.647, 4.478], [9.715, 1.861, 7.991], [3.517, 8.869, 4.368], [5.215, 4.333, 6.104], [7.391, 5.531, 7.458]], "O": [[2.925, 7.339, 8.23], [9.776, 3.902, 3.15], [5.254, 1.78, 8.529], [1.442, 9.259, 7.273], [1.088, 3.392, 5.506], [2.068, 1.266, 6.892], [0.592, 1.054, 4.167], [9.682, 9.04, 5.459], [5.979, 3.653, 10.11], [4.266, 9.301, 0.682], [0.523, 1.1, 9.113], [8.821, 5.77, 6.424], [6.041, 6.001, 6.143], [1.381, 4.642, 0.0], [5.386, 7.171, 0.248], [5.758, 2.635, 5.455], [2.665, 2.66, 9.042], [6.704, 1.282, 0.626], [9.166, 0.341, 0.581], [8.772, 9.36, 8.311], [3.904, 3.67, 7.058], [4.308, 10.332, 4.802], [3.716, 10.017, 8.796], [4.641, 4.259, 1.825], [8.073, 2.176, 8.531], [9.846, 5.848, 1.47], [1.765, 9.211, 4.627], [2.166, 0.033, 2.161], [9.635, 3.16, 0.26], [3.68, 8.199, 2.742], [3.666, 7.787, 5.76], [7.39, 3.496, 2.056], [8.457, 1.49, 3.251], [9.384, 9.377, 2.789], [5.724, 7.746, 4.246], [5.915, 1.756, 3.168], [8.661, 4.746, 8.718], [7.545, 6.827, 8.71], [0.313, 3.351, 8.043], [6.188, 6.248, 2.35], [9.134, 7.98, 0.417], [6.303, 9.518, 9.452], [5.379, 8.02, 7.804], [1.417, 9.361, 10.035], [1.07, 8.181, 2.237], [7.664, 5.375, 0.569], [0.681, 6.807, 6.125], [1.891, 5.109, 7.635], [1.486, 2.617, 1.366], [2.811, 7.197, 0.312], [6.666, 9.327, 2.163], [7.065, 0.524, 6.577], [8.578, 2.81, 5.387], [0.119, 6.505, 8.932], [7.307, 4.779, 4.132], [3.388, 2.461, 3.518], [4.1, 5.071, 9.538], [9.733, 0.835, 6.603], [2.058, 4.964, 2.844], [9.005, 6.823, 3.598], [4.564, 4.899, 4.494], [6.449, 4.016, 7.43], [4.164, 1.661, 0.926], [7.433, 8.286, 6.388]], "Ti": [[5.167, 0.381, 9.993], [8.056, 3.512, 9.975], [1.002, 0.14, 5.853], [2.049, 3.23, 7.015], [6.596, 2.046, 7.307], [2.406, 5.914, 9.47], [0.049, 5.355, 7.576], [5.737, 2.54, 1.481], [5.419, 8.083, 2.064], [9.34, 7.258, 5.382], [0.779, 4.389, 1.812], [8.109, 0.172, 2.069], [4.229, 8.205, 9.263], [9.896, 9.491, 9.854], [5.616, 5.379, 0.633], [7.368, 2.812, 4.061], [8.31, 5.082, 2.495]]}}, "structure_relaxed_by_dft": {"cubic_cell_side_angstrom": 10.335, "positions_angstrom": {"Al": [[6.025, 5.998, 4.172], [4.706, 1.615, 4.414], [7.04, 8.439, 8.312], [8.912, 6.365, 9.88], [9.758, 7.66, 2.058], [1.99, 0.071, 8.551], [2.186, 7.726, 6.72], [1.047, 2.792, 9.876], [5.501, 7.793, 6.099], [3.569, 4.275, 3.254], [0.78, 9.797, 3.163], [8.409, 9.78, 6.522], [4.314, 3.347, 8.919], [2.741, 1.648, 2.034], [2.484, 8.744, 1.307], [10.195, 2.685, 4.445], [9.687, 1.822, 7.939], [3.481, 8.905, 4.377], [5.225, 4.372, 6.12], [7.44, 5.566, 7.429]], "O": [[2.854, 7.318, 8.286], [9.787, 3.911, 3.124], [5.239, 1.765, 8.524], [1.414, 9.236, 7.264], [1.172, 3.397, 5.481], [2.072, 1.245, 6.905], [0.593, 1.056, 4.17], [9.547, 8.839, 5.508], [5.95, 3.621, 10.105], [4.232, 9.312, 0.711], [0.495, 1.075, 9.086], [8.88, 5.858, 6.394], [6.096, 6.029, 6.123], [1.332, 4.601, 10.307], [5.359, 7.162, 0.347], [5.752, 2.705, 5.446], [2.653, 2.633, 9.044], [6.675, 1.256, 0.636], [9.138, 0.347, 0.576], [8.708, 9.377, 8.312], [3.938, 3.684, 7.101], [4.249, 0.05, 4.778], [3.7, 9.976, 8.777], [4.663, 4.285, 1.863], [8.063, 2.179, 8.498], [9.804, 5.834, 1.34], [1.712, 9.188, 4.626], [2.152, 0.043, 2.169], [9.595, 3.116, 0.222], [3.664, 8.204, 2.772], [3.686, 7.871, 5.802], [7.39, 3.507, 2.022], [8.49, 1.525, 3.219], [9.365, 9.378, 2.789], [5.708, 7.738, 4.24], [5.954, 1.766, 3.191], [8.72, 4.752, 8.672], [7.606, 6.839, 8.681], [0.313, 3.302, 7.989], [6.322, 6.223, 2.378], [9.121, 7.994, 0.387], [6.244, 9.492, 9.467], [5.304, 7.791, 7.939], [1.403, 9.356, 10.046], [1.059, 8.171, 2.247], [7.62, 5.363, 0.486], [0.896, 6.678, 6.046], [1.917, 5.052, 7.688], [1.459, 2.606, 1.364], [2.793, 7.176, 0.36], [6.659, 9.329, 2.171], [7.136, 0.694, 6.424], [8.666, 2.85, 5.384], [0.155, 6.517, 8.891], [7.334, 4.758, 4.128], [3.401, 2.497, 3.508], [4.084, 5.058, 9.579], [9.729, 0.752, 6.58], [2.048, 4.975, 2.82], [9.043, 6.764, 3.491], [4.561, 4.952, 4.517], [6.494, 4.052, 7.428], [4.145, 1.684, 0.93], [7.108, 8.529, 6.505]], "Ti": [[5.102, 0.37, 9.99], [8.035, 3.507, 9.92], [1.017, 0.154, 5.86], [2.09, 3.218, 7.024], [6.57, 2.088, 7.283], [2.379, 5.898, 9.503], [0.08, 5.304, 7.586], [5.744, 2.519, 1.496], [5.434, 8.065, 2.156], [9.632, 7.096, 5.239], [0.759, 4.38, 1.798], [8.089, 0.195, 2.067], [4.197, 8.156, 9.332], [9.87, 9.514, 9.82], [5.599, 5.361, 0.638], [7.432, 2.828, 4.074], [8.231, 5.123, 2.409]]}}, "run_times": ["melt and quench on the learned potential PET-MAD-S 1.6 (with VASP's single points, to correct its pressure), 6 runs (101 atoms): 3,215 to 3,490 s each on 4 vCPUs (Intel Xeon).", "r²SCAN+rVV10 relaxation in VASP, 6 runs (101 atoms): 420 to 5,293 s each on 16 vCPUs (AMD EPYC, Intel Xeon).", "r²SCAN response to a field in VASP, 4 runs (101 atoms): 870 to 1,625 s each on 16 vCPUs (AMD EPYC, Intel Xeon).", "r²SCAN+rVV10 force constants in VASP, 4 runs (101 atoms): 547 to 1,170 s each on 16 vCPUs (AMD EPYC, Intel Xeon).", "r²SCAN+rVV10 elastic constants in VASP, 6 runs (101 atoms): 766 to 2,235 s each on 16 vCPUs (AMD EPYC, Intel Xeon).", "HSE06 levels in VASP, 4 runs (101 atoms): 155 to 399 s each on 16 vCPUs (AMD EPYC, Intel Xeon).", "r²SCAN optical spectrum in VASP, 4 runs (101 atoms): 462 to 863 s each on 16 vCPUs (AMD EPYC, Intel Xeon)."]}